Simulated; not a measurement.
{"formula": "Cu2GeSe3", "space_group": "Cc", "property": "point defect", "of": {"defect": "Cu vacancy", "site": ["Cu", "4a", 0.0117, 0.2521, 0.5025]}, "method": {"name": "HSE06 supercell at one k-point, with the atoms held where r²SCAN left them after a search in PBEsol, and corrected for its size", "program": "VASP 6.6.1, with our DFT code for the band gap and the permittivities, our DFT code for the step to the valence-band top, and pydefect 0.10.1 for the correction", "known_error": "This sort of defect wasn't checked systematically, but donors' levels deeper than 0.1 eV were 0.3 eV from measured ones on average, and anion vacancies' 0.5 eV; those tests had no host whose gap r²SCAN closes. Any check of this hybrid's levels against measurement, here or in the notes, used r²SCAN's step from the supercell's highest filled level to the valence-band top. None was repeated with the hybrid's own step, which is used here. That step is calculated in our DFT code, and is taken to be the same in VASP."}, "notes": ["The remaining notes are on the crystal's structure and ground state.", "r²SCAN puts Cu's and Ag's filled d levels too high, so such a compound's gap is typically 0.6 to 1.1 eV too narrow, and can close."], "caution": "Some of these results are doubtful; see the notes after them.", "values": {"host_band_gap_eV": 0.46, "stable_charges": [0, -1], "further_charges_may_be_stable": true, "transition_levels": [{"charges": "0/-1", "above_valence_band_eV": null, "below_conduction_band_eV": null}]}, "structure": {"cell": {"a": 6.784, "b": 11.822, "c": 6.826, "beta": 109.16}, "sites": [["Cu", "4a", 0, 0.0842, 0], ["Cu", "4a", 0.0117, 0.2521, 0.5025], ["Ge", "4a", 0.0228, 0.4129, 0.0196], ["Se", "4a", 0.3798, 0.0847, 0.1314], ["Se", "4a", 0.3851, 0.2498, 0.6321], ["Se", "4a", 0.3931, 0.4151, 0.1281]], "relaxed_in": "r²SCAN", "starting_structure": "a measured one from the Crystallography Open Database"}, "ground_state": {"method": "r²SCAN", "program": "our DFT code", "energy_above_hull_meV_per_atom": 12, "magnetic_order": "none"}, "notes_on_the_results": {"notes": ["Charges from +1 to −1 were calculated, in a supercell of 48 atoms whose images lie 10.4 Å apart. There, at one mean-value k-point, away from Γ, VASP relaxed seven defect structures with PBEsol, and then, with r²SCAN, the best at each charge that the defect held. A relaxation stops, often at its first step in the second functional, once it is predicted to gain under 4 meV more in the first or 8 meV in the second, and that gain is counted. One that runs out of steps may have up to 50 meV left. The size correction (after Kumagai and Oba) uses a static permittivity of 14.4 to 19.3 by axis, from our DFT code's perturbation theory with r²SCAN. That functional gives this crystal a direct gap of only 0.12 eV, so the permittivity is a rough one, from a coarse k-mesh that avoids the points of high symmetry. Of two sites it is on the one that is lowest at a charge of −1, by 0.00 eV in PBEsol. Its other charges were started only there, and on another site its levels may differ.", "VASP then ran HSE06 on two of the defect's structures and on the perfect cell, with the atoms held. Those are the states that were stable in r²SCAN or might become so, and the hybrid hasn't tested any other charge. The valence-band top is the perfect cell's highest level, moved by HSE06's own step from its k-point to the true top, and the gap of 0.5 eV is HSE06's by our DFT code. The step from the perfect cell's highest filled level to the valence-band top is 0.09 eV, by two HSE06 runs in our DFT code on r²SCAN's structures: the perfect supercell at its one k-point, and the crystal's own cell on a k-mesh. Having only one k-point shifts that level, usually downwards through the exact exchange, and counting the step from it cancels that error.", "As the Fermi level rises through the gap, the defect's charge goes from 0 to −1. (0/−1) isn't settled: at a charge of 0, no state was found that holds its hole, but with a calculated band mass of 20 free-electron masses that would be bound too tightly for a hydrogen-like model. It isn't known whether the defect can turn positive.", "Counting from the valence-band top, the study from r²SCAN's energies, in the same gap, has (0/−1) not settled.", "At a charge of −1, its 4 nearest Se (at first 2.40 Å away) move about 0.1 Å inwards.", "In HSE06 some of the charge is in a band at a charge of 0, so that state is left out.", "These further numbers aren't settled. A state at a charge of 0 isn't counted, since some of the charge is in a band. If it is counted, then by HSE06's own states, at 0 and −1, (0/−1) lies 0.04 eV above the valence-band top. The energy of so spread a hole depends on the cell. At its one k-point, the perfect crystal's highest filled level lies 0.09 eV below the valence-band top, and the hole gains up to 0.13 eV by exchange with itself."]}, "run_times": {"this_property": ["Our DFT code, r²SCAN single point (12 atoms, 36 k-points): 11 s on 4 vCPUs (Intel Xeon 6975P-C).", "Our DFT code, HSE06 single point with band energies, 2 runs (12 atoms, 4×4×4 k-mesh): 3.0 min (bands at 4 k-points) and 3.8 min (bands at 5 k-points) on 16 vCPUs (AMD EPYC).", "Our DFT code, HSE06 single point (12 atoms, 4×4×4 k-mesh): 2.2 min on 16 vCPUs (AMD EPYC).", "Our DFT code, r²SCAN single point with band energies (12 atoms, 80 k-points, bands at 4 k-points): 23 s on 4 vCPUs (AMD EPYC).", "Our DFT code, r²SCAN DFPT permittivity and Born charges with their ground state (12 atoms, 36 k-points): 4.6 min on 16 vCPUs (AMD EPYC).", "Our DFT code, r²SCAN DFPT Γ-point phonons with their ground state (12 atoms, 36 k-points): 34 min on 16 vCPUs (AMD EPYC).", "pydefect, finite-size charge corrections, 7 runs: 2 to 3 s each on 4 vCPUs (AMD EPYC), summing to 18 s.", "Our DFT code, HSE06 single point of the perfect supercell for the step to the valence-band top (48 atoms, 1 k-point): 15 s on 16 vCPUs (Intel Xeon).", "Our DFT code, HSE06 single point with band edges for the step to the valence-band top (12 atoms, 100 k-points): 35 s on 16 vCPUs (Intel Xeon).", "Its runs, timed or not, include those on the perfect crystal, and the semilocal search for the defect's structures."]}}